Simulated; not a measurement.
{"formula": "NaPuO2(CO3)", "space_group": "P6_3/mmc", "property": "altermagnetism and spin splitting", "method": {"name": "r²SCAN+U (U = 1 eV on Pu)", "program": "dft", "known_error": "Its classing of a given order agreed with a second analysis for all 137 antiferromagnets in our tests, so it is as sure as the calculated order and structure."}, "notes": ["These values belong to the calculated collinear order, which may well not be the real one, and another order would have others.", "The values leave out spin–orbit coupling.", "The remaining notes are on the crystal's structure and ground state.", "The moments on plutonium are the spins alone, without the orbital moment, which opposes the spin and is usually as large or larger. The real moments on plutonium, and their order, may be quite different, or they may vanish.", "With spin–orbit coupling a gap in r²SCAN+U is usually too narrow, so it needn't be nearer the real one than the gap without.", "r²SCAN+U can choose the wrong magnetic order, or give one to a crystal that really has none."], "caution": "The crystal's structure or ground state is in some doubt; see the notes after the results.", "values": {"is_altermagnet": false, "largest_spin_moment_within_a_sphere_μB": 2.42}, "structure": {"cell": {"a": 5.053, "c": 9.228}, "sites": [["Na", "2a", 0, 0, 0], ["Pu", "2c", "1/3", "2/3", 0.25], ["C", "2d", "1/3", "2/3", 0.75], ["O", "4f", "1/3", "2/3", 0.0554], ["O", "6h", 0.8134, 0.6268, 0.25]], "relaxed_in": "r²SCAN+U (U = 1 eV on Pu)", "starting_structure": "a calculated one, made by putting other elements into a structure from the Materials Project or the Crystallography Open Database and relaxing it with the learned potential PET-OMat"}, "ground_state": {"method": "r²SCAN+U", "program": "dft", "energy_above_hull_meV_per_atom": 13, "magnetic_order": "antiferromagnetic"}, "notes_on_the_results": {"notes": ["In the calculated order, spins are opposed in 2/3 of the Pu–Pu pairs at 5.05 Å and in 2/3 at 5.46 Å. The real crystal's pattern can be another.", "It isn't an altermagnet, since a translation takes one spin's atoms to the other's, which makes the two spins' bands the same at every k-point. None of the orders that were searched is one.", "The remaining notes are on the crystal's structure and ground state.", "The crystal lies 13 meV per atom above another structure of this formula, one built by analogy with a form of NaNpCO₅, in space group Pmn2_1."]}}